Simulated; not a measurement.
{"formula": "RbAgH2", "space_group": "I-42d", "property": "band gap", "method": {"name": "HSE06, without phonons or spin–orbit coupling, but for the values that name the coupling", "program": "dft", "known_error": "In our tests on 80 compounds of Cu or Ag, HSE06 missed the measured gap by 0.35 eV on average, and was usually too narrow."}, "notes": ["HSE06's band edges were sought on its k-mesh, at points where the ground state's bands lie at or near their edges, and where its own levels pointed to a narrower gap. So a place that symmetry doesn't fix is usually taken from those bands, and is only rough.", "Coordinates of k are in the reciprocal axes of the conventional cell."], "values": {"band_gap_eV": 3.37, "gap_type": "indirect", "valence_top_at": "Γ", "conduction_bottom_at": "near k = (0.35, 0.35, 0)", "least_direct_gap_eV": 3.72, "least_direct_gap_at": "Γ", "band_gap_with_spin_orbit_eV": 3.35}, "structure": {"cell": {"a": 5.876, "c": 8.097}, "sites": [["Rb", "4a", 0, 0, 0], ["Ag", "4b", 0, 0, 0.5], ["H", "8d", 0.4144, 0.25, 0.125]], "relaxed_in": "r²SCAN", "starting_structure": "a calculated one from the Alexandria database"}, "ground_state": {"method": "r²SCAN", "program": "dft", "energy_above_hull_meV_per_atom": 15, "band_gap_eV": 2.84, "magnetic_order": "none"}, "notes_on_the_results": {"notes": ["The gap with spin–orbit coupling is HSE06's, less the 0.02 eV that the coupling takes from the gap in r²SCAN on this structure."]}, "run_times": {"this_property": ["HSE06 single point with band energies (8 atoms, 75 k-points, bands at 5 k-points): 7 s on 16 vCPUs (AMD EPYC).", "r²SCAN+SOC single point with band energies (8 atoms, 75 k-points, with a search for the band edges over many further k-points): 13 s on 16 vCPUs (Intel Xeon).", "Together these used 5.3 vCPU-minutes.", "Of these, the runs added for a study of the band edges with spin–orbit coupling (methods run: r²SCAN+SOC) used 3.5 vCPU-minutes.", "A calculation may also rest on runs that weren't added for it."]}}